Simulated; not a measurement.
{"formula": "K2PdSe10", "space_group": "Pbam", "property": "the gap and the moments in a hybrid functional", "method": {"name": "a hybrid functional, starting from the crystal as relaxed in r²SCAN+rVV10", "program": "dft", "settings": {"hybrid": "r2SCANh"}, "run_in": "r²SCANh", "as_run": ["The DFT code calculated the crystal as relaxed in r²SCAN+rVV10, with no atom moved, in r²SCANh, which has 10% exact exchange at every range, with the rest of exchange and correlation from r²SCAN."], "in_general": "Bands and any moments are made self-consistent in the hybrid from the ground state's magnetic order, with atoms held and without spin–orbit coupling. The less a crystal screens, the more exact exchange it needs. In our tests against 125 nonmagnetic solids' measured gaps, HSE06 was mostly nearer where PBE0 gave under 5 eV, which averaged 0.5 too wide. PBE0 was nearer above. Beyond 6.5 eV both fell short. The DFT code gives the levels and the moments, and our own scripts find the band edges among them."}, "notes": ["The DFT code calculated the crystal as relaxed in r²SCAN+rVV10, with no atom moved, in r²SCANh, which has 10% exact exchange at every range, with the rest of exchange and correlation from r²SCAN."], "structure": {"cell": {"a": 8.32, "b": 16.477, "c": 10.994}, "sites": [["K", "4g", 0.2234, 0.1222, 0], ["K", "4h", 0.2428, 0.387, 0.5], ["Pd", "4e", 0, 0, 0.2513], ["Se", "4g", 0.1443, 0.409, 0], ["Se", "4h", 0.1758, 0.1779, 0.5], ["Se", "8i", 0.0337, 0.8535, 0.2315], ["Se", "8i", 0.1539, 0.6516, 0.3318], ["Se", "8i", 0.2011, 0.3238, 0.1673], ["Se", "8i", 0.2085, 0.5167, 0.2701]], "relaxed_in": "r²SCAN+rVV10", "starting_structure": "a measured one from the Crystallography Open Database"}, "values": {"band_gap_by_r²SCANh_in_eV": 1.56}, "notes_on_the_results": {"notes": ["Band gap (r²SCANh): 1.56 eV, direct, at Γ. r²SCAN+rVV10's own gap is 1.00 eV, and direct."]}, "run_times": {"this_calculation": ["r²SCANh single point with band energies (52 atoms, 4 k-points, bands at 2 k-points): 3.0 min on 32 vCPUs (Intel Xeon)."]}}